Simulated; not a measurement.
{"formula": "Fe2PdPt3", "space_group": "Fddd", "property": "electric field gradients and quadrupole couplings", "method": {"name": "r²SCAN", "program": "our DFT code", "known_error": "These runs use our DFT code's usual PAW data, as the ground state did."}, "notes": ["The gradients are for atoms at rest. Vzz is the tensor's principal value of largest size. A coupling is the size of eQVzz/h, for the isotope's tabulated quadrupole moment Q (Stone, IAEA, INDC(NDS)-0833, 2021). A site's number counts its element's sites in the structure's order.", "Spin–orbit coupling is left out, which can move the gradients at and beside Pt. In our tests it moved some heavy elements' by next to nothing, and Bi's in Bi₂Se₃ by over half.", "The gradients are those of the magnetic state, whose order, uneven filling of the orbitals or slight distortion can give a site a gradient or an asymmetry that the structure's symmetry forbids. Where it makes a site's atoms differ, the largest is given. An NQR line leaves out the hyperfine field of that order, which would split it.", "The remaining notes are on the crystal's structure and ground state.", "r²SCAN puts the magnetic metals Cr, Fe and Co too low in energy beside many of their compounds, so one that has been made can seem unstable, most of all where that element is among its competing phases.", "r²SCAN can give a metal moments that are too large, or that the real one lacks, and can choose the wrong order."], "caution": "Some of these results are doubtful; see the notes after them.", "structure": {"origin_choice": 2, "cell": {"a": 5.411, "b": 7.813, "c": 16.358}, "sites": [["Fe", "16g", 0.125, 0.125, 0.4544], ["Pd", "8a", 0.125, 0.125, 0.125], ["Pt", "8b", 0.125, 0.125, 0.625], ["Pt", "16g", 0.125, 0.125, 0.2902]], "relaxed_in": "r²SCAN", "starting_structure": "a calculated one from the Alexandria database"}, "values": {"sites": {"Fe": {"Vzz_1e21_V_per_m2": 1.0, "asymmetry": 0.37}, "Pd": {"Vzz_1e21_V_per_m2": -3.66, "asymmetry": 0.67, "isotope": "105Pd", "quadrupole_coupling_size_MHz": 58.4, "highest_NQR_line_MHz": 16.3}, "Pt1": {"Vzz_1e21_V_per_m2": -2.61, "asymmetry": 0.86, "Vzz_axis": "along b"}, "Pt2": {"Vzz_1e21_V_per_m2": 5.54, "asymmetry": 0.84, "Vzz_axis": "towards a neighbouring Fe"}}}, "ground_state": {"method": "r²SCAN", "program": "our DFT code", "energy_above_hull_meV_per_atom": 41, "magnetic_order": "ferromagnetic"}, "notes_on_the_results": {"notes": ["At Pt1, a coarser mesh of k-points changes the gradient by 10%.", "At Pt2, a coarser mesh of k-points changes the gradient by 7%.", "By Löwdin's projections in our DFT code, Pt1's d orbitals hold 9.07 electrons, and dxy + dx²−y² − (dxz + dyz)/2 − dz² is 0.00, with z along the axis of Vzz; Pt2's d orbitals hold 9.06 electrons, and dxy + dx²−y² − (dxz + dyz)/2 − dz² is +0.01, with z along the axis of Vzz. These counts move charge from anions to cations, so they compare only between sites with like neighbours, and to about 0.03 electron. A positive imbalance makes Vzz more positive, but uneven p orbitals, which aren't counted, often outweigh it.", "The gradient at Pd, Pt1 and Pt2 is what is left of large parts that cancel. In our repeats of gradients over 0.3 × 10²¹ V/m² that passed our other checks, our DFT code's and VASP's sizes differed by over a quarter at 3 of 36 sites of Pd.", "At Fe and Pd, a coarser mesh of k-points may change the gradient by up to a quarter, or by 0.04 × 10²¹ V/m² where it is small.", "We haven't compared a gradient at Pt1 and Pt2 with measurement, so the known error doesn't cover it.", "Where the asymmetry is near 1, Vzz's sign and axis say little."]}, "run_times": {"this_property": ["Our DFT code, r²SCAN single point with electric field gradients (12 atoms, 1,080 k-points, spin-polarised): 1.7 min on 16 vCPUs (Intel Xeon).", "Our DFT code, r²SCAN single point with electric field gradients on a coarser k-mesh as a check (12 atoms, 504 k-points, spin-polarised): 2.5 min on 4 vCPUs (Intel Xeon).", "Our DFT code, r²SCAN single point (12 atoms, 504 k-points, spin-polarised): 48 s on 16 vCPUs (AMD EPYC).", "Together these used 50 vCPU-minutes."]}}